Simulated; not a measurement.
{"formula": "RbCaSbS4", "space_group": "P2_1/m", "property": "electric field gradients and quadrupole couplings", "method": {"name": "r²SCAN+rVV10", "program": "dft", "known_error": "In our tests on 74 crystals, 83 quadrupole couplings of various elements lay typically 10% from the measured ones, and within 25% four times in five, though small ones can be far off."}, "notes": ["The gradients are for atoms at rest. Vzz is the tensor's principal value of largest size. A coupling is the size of eQVzz/h, for the isotope's tabulated quadrupole moment Q (Stone, IAEA, INDC(NDS)-0833, 2021). A site's number counts its element's sites in the structure's order.", "Spin–orbit coupling is left out, which can move the gradients at and beside Sb. In our tests it moved some heavy elements' by next to nothing, and Bi's in Bi₂Se₃ by over half.", "The remaining notes are on the crystal's structure and ground state.", "The gap in r²SCAN+rVV10 is typically 20 to 30% too narrow, by our tests."], "caution": "Some of these results are doubtful; see the notes after them.", "structure": {"cell": {"a": 6.799, "b": 6.908, "c": 8.891, "beta": 107.49}, "sites": [["Rb", "2e", 0.247, 0.25, 0.4419], ["Ca", "2e", 0.2722, 0.25, 0.9459], ["Sb", "2e", 0.7258, 0.25, 0.8277], ["S", "2e", 0.9428, 0.25, 0.0849], ["S", "2e", 0.9253, 0.25, 0.6571], ["S", "4f", 0.505, 0.49, 0.2125]], "relaxed_in": "r²SCAN+rVV10", "starting_structure": "a guess, made by putting other elements into a known structure and scaling its cell"}, "values": {"sites": {"Rb": {"Vzz_1e21_V_per_m2": 2.15, "asymmetry": 0.42, "isotope": "87Rb", "quadrupole_coupling_size_MHz": 6.93, "highest_NQR_line_MHz": 3.56}, "Ca": {"Vzz_1e21_V_per_m2": 1.83, "asymmetry": 0.86, "isotope": "43Ca", "quadrupole_coupling_size_MHz": 1.8, "highest_NQR_line_MHz": 0.356}, "Sb": {"Vzz_1e21_V_per_m2": -2.12, "asymmetry": 0.98, "isotope": "121Sb", "quadrupole_coupling_size_MHz": 27.8, "highest_NQR_line_MHz": 7.39}, "S1": {"Vzz_1e21_V_per_m2": 18.2, "asymmetry": 0.03, "isotope": "33S", "quadrupole_coupling_size_MHz": 30.5, "highest_NQR_line_MHz": 15.3}, "S2": {"Vzz_1e21_V_per_m2": 19.2, "asymmetry": 0.09, "isotope": "33S", "quadrupole_coupling_size_MHz": 32.2, "highest_NQR_line_MHz": 16.1}, "S3": {"Vzz_1e21_V_per_m2": 18.3, "asymmetry": 0.04, "isotope": "33S", "quadrupole_coupling_size_MHz": 30.7, "highest_NQR_line_MHz": 15.3}}}, "ground_state": {"method": "r²SCAN+rVV10", "program": "dft", "energy_above_hull_meV_per_atom": 44, "magnetic_order": "none"}, "notes_on_the_results": {"notes": ["By Löwdin's projections, Sb's p orbital along the axis of Vzz holds 0.84 electrons, and the two across it 0.84 each on average. These counts move charge from anions to cations, so they compare only between sites with like neighbours, and to about 0.03 electron. In our tests an imbalance of under 0.2 electron followed the gradient poorly.", "Where the asymmetry is near 1, Vzz's sign and axis say little."]}, "run_times": {"this_property": ["r²SCAN+rVV10 single point with electric field gradients (14 atoms, 96 k-points): 16 s on 16 vCPUs (Intel Xeon).", "r²SCAN+rVV10 single point (14 atoms, 96 k-points): 7 s on 16 vCPUs (AMD EPYC).", "Together these used 6.1 vCPU-minutes."]}}